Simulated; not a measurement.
{"formula": "MgGaVO4", "space_group": "P4_122", "property": "dielectric response", "method": {"name": "r²SCAN+U (U = 1 eV on V) finite displacements for the vibrations and the Born charges, by forces and Berry phases, and HSE06 perturbation theory for the electronic permittivity, at 0 K, in its magnetic order", "program": "dft", "known_error": "In our tests of this method on magnetic insulators in which HSE06 gave a value, most of them with a U, the electronic permittivity was typically 5% from the measured one (12 crystals, whose mean errors reached 10%), and the static one typically 7% (15, many measured at room temperature, whose mean errors reached 21%)."}, "notes": ["Perturbation theory here doesn't take r²SCAN with spin, so the electronic permittivity is HSE06's, on the same structure.", "The indices and the reflectance, at normal incidence, hold well below the gap and above the vibrations, and the polarisability is by Clausius and Mossotti's relation. A single permittivity is a mean over directions, and the single index and the reflectance follow from the mean electronic permittivity. The principal indices are listed lowest first, and the birefringence is their spread.", "Tensors have x along a and y in the plane of a and b, and a Born tensor is that of the atom at its site's listed position, with a row for each direction of the field. An element's sites are numbered in the structure's order.", "The listed frequencies are harmonic, at Γ and transverse, with each degenerate set given once. Stability away from Γ wasn't calculated.", "The static permittivity is for a cell that keeps its shape, so it leaves out any part from a piezoelectric strain.", "The remaining notes are on the crystal's structure and ground state.", "In our tests on oxides, the gap in r²SCAN with a U missed measured ones by 0.5 eV on average, and was about as often too wide as too narrow.", "r²SCAN+U can choose the wrong magnetic order, or give one to a crystal that really has none."], "caution": "Some of these results are doubtful; see the notes after them.", "values": {"static_permittivity": 9.69, "electronic_permittivity": 3.83, "ionic_permittivity": 5.86, "refractive_index": 1.96, "principal_refractive_indices": [1.926, 1.97, 1.97], "birefringence": 0.044, "reflectance_below_the_gap": 0.105, "electronic_polarisability_Å3_per_formula_unit": 8.35, "static_permittivity_tensor": [[10.2, 0, 0], [0, 10.2, 0], [0, 0, 8.58]], "electronic_permittivity_tensor": [[3.88, 0, 0], [0, 3.88, 0], [0, 0, 3.71]], "born_charges_e": [{"site": "Mg", "mean": 2.02, "tensor": [[2.32, 0, -0.17], [0, 1.73, 0], [-0.06, 0, 2.02]]}, {"site": "Ga", "mean": 3.1, "tensor": [[3.17, -0.05, 0.32], [-0.05, 3.17, -0.32], [-0.1, 0.1, 2.98]]}, {"site": "V", "mean": 3.31, "tensor": [[3.38, 0, 0.18], [0, 3.75, 0], [0.05, 0, 2.8]]}, {"site": "O1", "mean": -2.14, "tensor": [[-2.72, -0.53, -0.33], [-0.45, -2.02, -0.07], [-0.32, -0.06, -1.68]]}, {"site": "O2", "mean": -2.08, "tensor": [[-1.84, 0.41, 0.01], [0.42, -2.18, -0.17], [-0.05, -0.24, -2.22]]}], "infrared_active_frequencies_cm-1": [175, 192, 197, 210, 214, 217, 228, 267, 287, 293, 345, 349, 358, 389, 398, 407, 423, 425, 445, 446, 449, 470, 481, 507, 542, 579, 600, 604, 610, 687, 702], "permittivity_that_each_adds": [0.0, 0.0, 0.05, 0.03, 0.0, 0.45, 0.25, 0.0, 0.04, 0.04, 0.01, 0.03, 0.0, 0.09, 0.59, 0.06, 0.42, 0.34, 0.0, 1.74, 0.01, 0.61, 0.05, 0.0, 0.23, 0.0, 0.5, 0.02, 0.26, 0.04, 0.0], "other_optical_frequencies_cm-1": [142, 146, 178, 189, 200, 206, 269, 306, 323, 336, 336, 355, 370, 395, 417, 426, 436, 451, 484, 490, 500, 504, 546, 564, 578, 592, 594, 640, 689, 725], "highest_polar_longitudinal_frequency_cm-1": 771}, "structure": {"cell": {"a": 5.863, "c": 8.391}, "sites": [["Mg", "4a", 0, 0.2485, 0], ["Ga", "4c", 0.2486, 0.2486, 0.375], ["V", "4b", 0.5, 0.2501, 0], ["O", "8d", 0.0127, 0.2567, 0.7522], ["O", "8d", 0.2555, 0.4904, 0.9956]], "relaxed_in": "r²SCAN+U (U = 1 eV on V)", "starting_structure": "a calculated one from the Open Quantum Materials Database"}, "ground_state": {"method": "r²SCAN+U", "program": "dft", "energy_above_hull_meV_per_atom": 0, "magnetic_order": "antiferromagnetic"}, "notes_on_the_results": {"notes": ["Of the 5.86 that the ions add to the mean permittivity, 1.74 comes from the vibration at 446 cm⁻¹ (kinetic energy 58% Mg and 35% O), 0.61 from that at 470 cm⁻¹ (50% O and 37% V) and 0.59 from that at 398 cm⁻¹ (37% V, 31% O and 29% Mg). The lowest vibration that adds 0.1 or more is at 217 cm⁻¹ (42% Ga, 22% V, 21% O and 15% Mg), and adds 0.45. The polar vibrations' mean frequency, weighted by what each adds and taken over inverse squares, is 384 cm⁻¹.", "The lowest optical vibration's kinetic energy is 54% Ga, 21% V and 18% O, and the highest one's 100% O.", "Where the gap without exact exchange is narrow or closed, as it is here, HSE06's electronic permittivity can be far off.", "A comparison in PBEsol, with a U of 2.4 eV on V, on the crystal relaxed again, gave no result. One of its runs stopped before its end. That relaxation, and any run in PBEsol with phonons or Berry phases, count in this record's times, but not in its values."]}, "run_times": {"this_property": ["r²SCAN+U finite-difference Γ-point phonons with their ground state (28 atoms, 64 k-points, spin-polarised): 41 min on 16 vCPUs (Intel Xeon).", "r²SCAN+U single point with Berry-phase polarisation, 22 runs (28 atoms, 100 k-points, spin-polarised): 28 s to 2.2 min each on 16 vCPUs (Intel Xeon), summing to 34 min.", "HSE06 single point (28 atoms, 3×3×3 k-mesh, spin-polarised): 5.2 min on 16 vCPUs (Intel Xeon).", "HSE06 DFPT permittivity and Born charges with their ground state (28 atoms, 3×3×3 k-mesh, further k-points of its own for the field's response, spin-polarised): 10 min on 32 vCPUs (Intel Xeon).", "PBEsol+U single point, 3 runs (28 atoms, spin-polarised): from 22 s (36 k-points) to 93 s (150 k-points) on 4 vCPUs (Intel Xeon 6975P-C), summing to 2.4 min.", "PBEsol+U search for the lowest filling of the orbitals (28 atoms, 8 k-points, spin-polarised, light settings): 96 s on 4 vCPUs (Intel Xeon 6975P-C).", "PBEsol+U relaxation (28 atoms, 36 k-points, spin-polarised, 5 steps): 98 s on 4 vCPUs (Intel Xeon Platinum 8259CL).", "PBEsol+U single point with band energies (28 atoms, 150 k-points, bands at 106 k-points, spin-polarised): 5 s on one H100 GPU.", "PBEsol+U single point with band energies (28 atoms, 150 k-points, bands at 45 k-points, spin-polarised): 3.8 min on 4 vCPUs (Intel Xeon Platinum 8259CL).", "PBEsol+U DFPT Γ-point phonons, permittivity and Born charges with their ground state, unfinished (28 atoms, 64 k-points, spin-polarised): 75 min on 16 vCPUs (Intel Xeon).", "Together these used 48 vCPU-hours and 5 s of an H100."]}}